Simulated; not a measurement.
{"formula": "Nb7W", "space_group": "I4/mmm", "property": "electric field gradients and quadrupole couplings", "method": {"name": "r²SCAN", "program": "dft", "known_error": "In our tests on 74 crystals, 83 quadrupole couplings of various elements lay typically 10% from the measured ones, and within 25% four times in five, though small ones can be far off."}, "notes": ["The gradients are for atoms at rest. Vzz is the tensor's principal value of largest size. A coupling is the size of eQVzz/h, for the isotope's tabulated quadrupole moment Q (Stone, IAEA, INDC(NDS)-0833, 2021). A site's number counts its element's sites in the structure's order.", "Spin–orbit coupling is left out, which can move the gradients at and beside W. In our tests it moved some heavy elements' by next to nothing, and Bi's in Bi₂Se₃ by over half."], "caution": "Some of these results are doubtful; see the notes after them.", "values": {"sites": {"Nb1": {"Vzz_1e21_V_per_m2": 1.38, "asymmetry": 0.0, "Vzz_axis": "along c", "isotope": "93Nb", "quadrupole_coupling_size_MHz": 10.7, "highest_NQR_line_MHz": 1.78}, "Nb2": {"Vzz_1e21_V_per_m2": -0.61, "asymmetry": 0.0, "Vzz_axis": "along c", "isotope": "93Nb", "quadrupole_coupling_size_MHz": 4.73, "highest_NQR_line_MHz": 0.788}, "Nb3": {"Vzz_1e21_V_per_m2": -1.95, "asymmetry": 0.84, "Vzz_axis": "at right angles to c", "isotope": "93Nb", "quadrupole_coupling_size_MHz": 15.1, "highest_NQR_line_MHz": 2.36}, "W": {"Vzz_1e21_V_per_m2": null}}}, "structure": {"cell": {"a": 4.641, "c": 13.149}, "sites": [["Nb", "2a", 0, 0, 0], ["Nb", "4e", 0, 0, 0.2511], ["Nb", "8g", 0, 0.5, 0.1226], ["W", "2b", 0, 0, 0.5]], "relaxed_in": "r²SCAN", "starting_structure": "a calculated one from the Alexandria database"}, "ground_state": {"method": "r²SCAN", "program": "dft", "energy_above_hull_meV_per_atom": 7, "magnetic_order": "none"}, "notes_on_the_results": {"notes": ["In 10²¹ V/m², Vzz comes out as −0.35 (asymmetry 0.00) at W. That isn't given as a value, since it changes much with the k-points.", "At Nb1, a coarser mesh of k-points changes the gradient by 5%.", "At Nb2, a coarser mesh of k-points changes the gradient by 15%.", "By Löwdin's projections, Nb1's d orbitals hold 4.35 electrons, and dxy + dx²−y² − (dxz + dyz)/2 − dz² is +0.01, with z along the axis of Vzz; Nb2's d orbitals hold 4.35 electrons, and dxy + dx²−y² − (dxz + dyz)/2 − dz² is +0.01, with z along the axis of Vzz; Nb3's d orbitals hold 4.35 electrons, and dxy + dx²−y² − (dxz + dyz)/2 − dz² is +0.02, with z along the axis of Vzz. These counts move charge from anions to cations, so they compare only between sites with like neighbours, and to about 0.03 electron. A positive imbalance makes Vzz more positive, but uneven p orbitals, which aren't counted, often outweigh it.", "Where the asymmetry is near 1, Vzz's sign and axis say little."]}, "run_times": {"this_property": ["r²SCAN single point with electric field gradients (8 atoms, 3,087 k-points): 6 s on 16 vCPUs (AMD EPYC).", "r²SCAN single point with electric field gradients (8 atoms, 1,600 k-points): 22 s on 4 vCPUs (AMD EPYC).", "r²SCAN single point (8 atoms, 800 k-points): 19 s on 4 vCPUs (AMD EPYC).", "Together these used 4.3 vCPU-minutes."]}}